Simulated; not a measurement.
{"material": "amorphous SiO₂/largely crystalline HfO₂ with an oxide layer of 75% Pm and 25% Mg", "family": "dipole layers between amorphous silica and largely crystalline hafnia", "design": {"dopant": "Pm", "codopant": "Mg", "share": 25}, "added_cations_1e14_per_cm2": {"Mg": 1.81, "Pm": 5.44}, "method": "Learned potentials made this structure. NEP89 quenched the two films, and PET-MAD relaxed them, and then, with every mass set to 25 u, melted the middle of the stack at 5000 K, held it at 3200 K for 4.5 ps, cooled it to 1400 K in 9 ps and then to 100 K, and relaxed it. r²SCAN in our DFT code at 500 eV (PAW, Γ point, dipole correction) then relaxed it for up to 12 steps, towards 0.12 eV/Å. Atoms tagged 0 stayed where the potentials put them, and those tagged 2 moved as one body. The undoped stacks' and crystalline oxides' values were calculated beforehand in our DFT code, with the same PAW files. A threshold shift is the vacuum step of a blank, which is the same stack with a layer of HfO₂, less this stack's. The learned potential is poor for open 4f shells, so it melted La in place of Pm, and only the DFT relaxation tells the two apart. There Pm is trivalent, with its 4f electrons held in the core, so their levels are left out of the gap.", "check_against_measurements": "This method missed its check: for six elements, differences between mean shifts were 0.32 V off, where 0.25 was allowed and predicting no change gives 0.44. That supports a large change's direction, and not its size. The other quantities are unchecked. No measured shift was compared for Pm.", "limits": "There is no silicon channel, gate metal or fixed charge, and the layer was put at the interface by hand. The potentials have no explicit long-range electrostatics. PET-MAD's energies favour large dipoles more than r²SCAN's do, so it probably exaggerates differences between layers. The slab's free faces can set its gap. The melt's height is fixed by an assumed volume for each oxide, which the added thickness mostly repeats.", "note": "This is one small glass. Its step scatters from glass to glass by 0.6 to 1.2 V, depending on the layer, so only the mean of many is a prediction. A state's shares are as our DFT code divides it among the atoms, and another division would give other shares.", "caution": "Some of these results are doubtful; see the notes after them.", "zero_of_the_shifts": "The blank only adds HfO₂ to HfO₂, which should shift nothing, yet its vacuum step lies 0.26 ± 0.05 V from that of the stack with no layer, for an unknown cause. So the zero of these shifts is unsure by about that much, and those from the blank were mostly more negative than the measured ones.", "threshold_shift_of_all_cells_V": {"mean": -0.619, "standard_error": 0.078, "cells": 128, "mean_from_the_stack_with_no_layer": -0.355}, "r2SCAN": {"vacuum_step_hafnia_less_silica_eV": -0.285, "slab_gap_eV": 4.31, "highest_filled_state_shares": {"Si": 0.0, "O": 0.96, "Hf": 0.04, "Pm": 0.0, "Mg": 0.0}, "lowest_empty_state_shares": {"Si": 0.21, "O": 0.63, "Hf": 0.08, "Pm": 0.07, "Mg": 0.01}, "threshold_shift_V": -1.119, "largest_force_left_eV_per_angstrom": 0.087, "dopants": {"Mg": {"effective_coordination_number": 3.79, "oxygen_bond_angstrom": 1.97, "share_of_its_oxygens_on_Si": 0.5, "share_of_its_oxygens_on_Hf": 0.5}, "Pm": {"effective_coordination_number": 5.39, "oxygen_bond_angstrom": 2.383, "share_of_its_oxygens_on_Si": 0.57, "share_of_its_oxygens_on_Hf": 0.48}}, "Si_O_Si_bridges": 39, "oxygens_on_one_Si": 18, "O_O_bonds": 0}, "structure_from_the_learned_potentials": {"cell_angstrom": [10.5, 10.5, 29.0], "elements": "Si O Si O O Si Si O Si O O O O Si O Si O O O O Si O Si O O Si Si Si O O O O Si O O Si O O O Si O O O Si O Si O O O O O O O Si Si O O O O O O O Si Si Si O Si O O Si O O O Hf O O O Hf Hf O Hf O O O O O O O O O O Hf O O O Hf O O O Hf O O O O O Hf O O O Hf O Hf O Hf Hf O Hf O O O O O Hf Hf O Hf Hf O O O Hf O Hf Hf O O Hf O O O Hf O Hf Hf Pm Pm O O Pm O O Pm O O Pm Mg O O O O Pm O Mg", "tags": "0000110001101111111110100001111010101101010011010100110011100000000011001221112122121221222111111121221122212212212212111222111122122112212221111111111111111111111", "positions_angstrom": [[4.75, 7.036, 8.723], [2.42, 5.132, 5.977], [0.911, 1.338, 6.242], [9.968, 1.146, 5.473], [8.956, 0.832, 13.232], [7.24, 5.63, 9.459], [4.015, 5.354, 6.355], [6.361, 6.863, 8.933], [9.177, 10.267, 5.906], [10.217, 8.411, 9.715], [1.473, 6.105, 18.055], [8.077, 5.046, 8.076], [0.779, 4.626, 13.25], [4.968, 0.332, 10.721], [6.582, 7.786, 12.328], [9.806, 9.633, 10.678], [3.218, 4.511, 10.285], [8.486, 8.995, 11.378], [5.97, 4.816, 10.265], [2.248, 8.502, 9.684], [1.76, 4.652, 9.533], [4.184, 5.686, 7.964], [3.347, 8.302, 10.872], [8.884, 2.545, 8.188], [4.571, 6.675, 5.567], [6.017, 2.934, 6.33], [1.333, 4.062, 6.571], [8.166, 7.685, 18.736], [2.988, 8.123, 12.386], [1.634, 8.009, 15.158], [4.579, 9.263, 10.481], [9.097, 10.41, 7.546], [0.194, 3.639, 12.082], [2.568, 8.235, 5.586], [4.364, 1.104, 9.407], [8.727, 3.839, 7.214], [0.372, 10.024, 11.828], [6.552, 0.675, 10.135], [7.56, 3.459, 6.125], [8.08, 7.418, 11.837], [10.188, 4.301, 6.577], [6.272, 5.044, 17.36], [1.618, 2.688, 5.736], [0.97, 7.788, 8.939], [1.246, 6.19, 9.198], [0.019, 0.7, 12.927], [4.386, 8.223, 7.663], [0.719, 2.122, 12.524], [6.209, 0.022, 7.582], [9.599, 0.57, 9.923], [0.701, 8.116, 7.404], [10.209, 9.089, 5.386], [0.72, 3.966, 10.558], [4.512, 5.237, 10.933], [6.171, 10.5, 5.952], [0.667, 1.459, 7.842], [8.182, 6.296, 10.594], [4.446, 5.476, 12.494], [4.14, 6.863, 10.254], [5.818, 1.536, 5.49], [7.659, 10.104, 5.376], [1.819, 3.884, 8.092], [4.148, 8.184, 6.04], [5.887, 1.155, 8.691], [1.2, 8.951, 6.1], [4.926, 4.071, 5.937], [9.696, 1.158, 8.432], [5.078, 9.391, 5.45], [9.101, 3.684, 12.181], [5.789, 4.705, 15.783], [1.77, 10.483, 6.112], [5.759, 2.565, 7.9], [4.416, 7.789, 19.732], [4.473, 2.518, 23.2], [0.473, 9.521, 21.612], [6.946, 0.665, 19.98], [6.868, 4.346, 19.855], [5.46, 9.616, 19.442], [7.139, 7.768, 22.097], [6.402, 3.272, 15.381], [4.475, 6.016, 23.199], [3.33, 0.768, 23.622], [1.673, 2.571, 17.942], [5.772, 7.766, 23.569], [1.506, 4.276, 20.029], [0.475, 6.02, 21.611], [5.723, 9.52, 21.613], [8.862, 9.139, 18.148], [0.52, 4.268, 23.566], [8.249, 2.518, 21.808], [8.251, 6.018, 21.806], [3.023, 4.403, 17.524], [7.044, 7.772, 19.987], [3.966, 6.241, 17.834], [7.103, 2.426, 17.975], [5.475, 6.007, 19.271], [1.262, 9.318, 17.891], [1.692, 0.707, 19.863], [8.579, 4.268, 23.619], [0.144, 5.862, 19.485], [5.72, 2.519, 21.613], [3.331, 7.769, 23.621], [9.679, 0.848, 19.541], [1.62, 7.852, 20.02], [0.47, 2.517, 21.609], [9.724, 2.517, 23.196], [3.328, 4.268, 23.624], [4.714, 8.028, 14.919], [5.77, 4.267, 23.569], [9.727, 9.517, 23.2], [4.41, 0.829, 19.61], [9.724, 6.017, 23.197], [0.523, 0.769, 23.568], [6.114, 8.862, 16.143], [1.888, 4.268, 22.096], [3.001, 9.519, 21.809], [2.93, 0.799, 18.062], [5.723, 6.017, 21.612], [8.795, 6.208, 18.21], [9.598, 7.688, 19.832], [7.779, 9.01, 15.141], [8.581, 0.77, 23.624], [4.475, 9.518, 23.198], [7.138, 0.768, 22.098], [6.477, 5.781, 14.782], [0.146, 9.458, 19.547], [8.127, 4.256, 17.789], [6.749, 7.668, 17.703], [2.998, 2.519, 21.811], [3.002, 6.017, 21.809], [5.541, 2.636, 19.434], [5.771, 0.77, 23.571], [1.887, 0.767, 22.094], [2.789, 7.791, 18.402], [4.332, 4.291, 19.407], [8.25, 9.518, 21.816], [1.89, 7.768, 22.095], [1.738, 4.385, 15.99], [8.581, 7.765, 23.623], [0.522, 7.769, 23.567], [7.137, 4.268, 22.095], [9.536, 0.897, 16.718], [8.178, 0.672, 18.193], [0.507, 2.506, 19.576], [0.636, 2.387, 15.705], [10.204, 9.174, 15.82], [4.163, 4.731, 15.768], [6.386, 10.332, 17.634], [8.558, 4.828, 14.018], [4.842, 0.585, 12.28], [5.489, 0.121, 15.137], [6.991, 10.258, 13.207], [8.992, 6.88, 13.031], [3.954, 9.441, 17.846], [2.35, 5.984, 14.363], [5.46, 6.843, 13.532], [9.185, 3.976, 16.172], [9.656, 3.956, 19.113], [4.303, 2.417, 17.631], [0.765, 0.228, 14.291], [3.177, 9.806, 14.365], [2.547, 0.8, 16.113], [5.688, 1.715, 16.3]]}, "structure_after_r2SCAN": {"cell_angstrom": [10.5, 10.5, 29.0], "elements": "Si O Si O O Si Si O Si O O O O Si O Si O O O O Si O Si O O Si Si Si O O O O Si O O Si O O O Si O O O Si O Si O O O O O O O Si Si O O O O O O O Si Si Si O Si O O Si O O O Hf O O O Hf Hf O Hf O O O O O O O O O O Hf O O O Hf O O O Hf O O O O O Hf O O O Hf O Hf O Hf Hf O Hf O O O O O Hf Hf O Hf Hf O O O Hf O Hf Hf O O Hf O O O Hf O Hf Hf Pm Pm O O Pm O O Pm O O Pm Mg O O O O Pm O Mg", "tags": "0000110001101111111110100001111010101101010011010100110011100000000011001221112122121221222111111121221122212212212212111222111122122112212221111111111111111111111", "positions_angstrom": [[4.75, 7.036, 8.723], [2.42, 5.132, 5.977], [0.911, 1.338, 6.242], [9.968, 1.146, 5.473], [9.193, 0.675, 13.111], [7.248, 5.63, 9.442], [4.015, 5.354, 6.355], [6.361, 6.863, 8.933], [9.177, 10.267, 5.906], [10.195, 8.41, 9.65], [1.851, 5.996, 17.702], [8.077, 5.046, 8.076], [0.884, 4.618, 13.123], [5.054, 0.241, 10.702], [6.701, 7.787, 12.257], [9.868, 9.638, 10.628], [3.22, 4.49, 10.263], [8.604, 8.974, 11.388], [5.976, 4.814, 10.247], [2.258, 8.502, 9.649], [1.764, 4.648, 9.52], [4.184, 5.686, 7.964], [3.374, 8.309, 10.816], [8.884, 2.545, 8.188], [4.571, 6.675, 5.567], [6.017, 2.934, 6.33], [1.333, 4.062, 6.571], [8.58, 7.542, 18.385], [3.056, 8.16, 12.333], [1.912, 7.862, 15.021], [4.636, 9.199, 10.35], [9.097, 10.41, 7.546], [0.293, 3.567, 12.025], [2.568, 8.235, 5.586], [4.397, 1.091, 9.455], [8.727, 3.839, 7.214], [0.578, 10.007, 11.623], [6.607, 0.64, 10.098], [7.56, 3.459, 6.125], [8.199, 7.378, 11.796], [10.188, 4.301, 6.577], [6.641, 4.862, 17.035], [1.618, 2.688, 5.736], [0.97, 7.788, 8.939], [1.246, 6.188, 9.207], [0.251, 0.603, 12.8], [4.386, 8.223, 7.663], [0.898, 2.086, 12.503], [6.209, 0.022, 7.582], [9.582, 0.578, 9.917], [0.701, 8.116, 7.404], [10.209, 9.089, 5.386], [0.738, 3.889, 10.486], [4.509, 5.218, 10.895], [6.171, 10.5, 5.952], [0.667, 1.459, 7.842], [8.234, 6.28, 10.537], [4.429, 5.466, 12.457], [4.122, 6.833, 10.236], [5.818, 1.536, 5.49], [7.659, 10.104, 5.376], [1.819, 3.884, 8.092], [4.148, 8.184, 6.04], [5.887, 1.155, 8.691], [1.2, 8.951, 6.1], [4.926, 4.071, 5.937], [9.696, 1.158, 8.432], [5.078, 9.391, 5.45], [9.203, 3.545, 12.139], [6.093, 4.578, 15.48], [1.77, 10.483, 6.112], [5.759, 2.565, 7.9], [4.823, 7.701, 19.352], [4.921, 2.404, 22.835], [0.921, 9.407, 21.246], [7.365, 0.554, 19.634], [7.303, 4.219, 19.491], [5.839, 9.53, 19.135], [7.587, 7.654, 21.732], [6.71, 3.172, 14.993], [4.924, 5.902, 22.834], [3.778, 0.654, 23.256], [2.026, 2.437, 17.593], [6.22, 7.652, 23.204], [1.946, 4.15, 19.634], [0.923, 5.906, 21.246], [6.172, 9.406, 21.248], [9.262, 8.99, 17.771], [0.968, 4.153, 23.201], [8.697, 2.404, 21.443], [8.7, 5.904, 21.441], [3.341, 4.302, 17.25], [7.467, 7.669, 19.63], [4.344, 6.119, 17.523], [7.491, 2.274, 17.6], [5.878, 5.916, 18.91], [1.615, 9.225, 17.522], [2.102, 0.592, 19.511], [9.028, 4.154, 23.254], [0.545, 5.73, 19.138], [6.169, 2.405, 21.248], [3.78, 7.655, 23.256], [10.075, 0.715, 19.193], [2.053, 7.764, 19.646], [0.918, 2.403, 21.244], [10.173, 2.403, 22.831], [3.777, 4.154, 23.259], [4.926, 7.89, 14.793], [6.219, 4.153, 23.204], [10.176, 9.403, 22.834], [4.804, 0.736, 19.283], [10.172, 5.903, 22.831], [0.971, 0.655, 23.203], [6.439, 8.696, 15.896], [2.336, 4.154, 21.73], [3.45, 9.405, 21.444], [3.326, 0.713, 17.725], [6.172, 5.903, 21.247], [9.205, 6.068, 17.863], [10.01, 7.56, 19.479], [8.09, 8.922, 14.878], [9.03, 0.656, 23.259], [4.923, 9.404, 22.833], [7.586, 0.654, 21.733], [6.778, 5.694, 14.515], [0.551, 9.334, 19.2], [8.516, 4.114, 17.5], [7.154, 7.454, 17.362], [3.447, 2.405, 21.446], [3.45, 5.903, 21.444], [5.944, 2.534, 19.088], [6.22, 0.656, 23.206], [2.336, 0.653, 21.729], [3.177, 7.695, 18.006], [4.755, 4.18, 19.083], [8.698, 9.404, 21.45], [2.338, 7.654, 21.73], [2.07, 4.236, 15.71], [9.029, 7.651, 23.258], [0.97, 7.655, 23.202], [7.586, 4.154, 21.73], [9.95, 0.79, 16.413], [8.565, 0.529, 17.857], [0.886, 2.369, 19.231], [1.015, 2.237, 15.431], [10.53, 9.109, 15.571], [4.477, 4.645, 15.479], [6.791, 10.138, 17.356], [8.822, 4.77, 13.906], [4.971, 0.378, 12.274], [5.79, -0.037, 14.909], [7.214, 10.164, 13.081], [9.156, 6.806, 12.922], [4.331, 9.358, 17.475], [2.548, 5.853, 14.202], [5.624, 6.737, 13.407], [9.558, 3.809, 15.873], [10.052, 3.832, 18.807], [4.687, 2.306, 17.309], [1.078, 0.08, 14.09], [3.485, 9.634, 14.248], [2.915, 0.758, 15.78], [6.029, 1.626, 15.955]]}, "notes_on_the_results": {"known_limit": "Where our DFT code holds a lanthanide's 4f shell in the core, it uses pslibrary's PAW files with an added f projector. That projector was set by agreement with VASP, so a repeat in VASP isn't wholly independent. "}, "run_times": ["melt and quench of 2 cells with the learned potential PET-MAD, 64 runs (163 atoms): 2,687 to 6,973 s each on 4 vCPUs (AMD EPYC, Intel Xeon).", "r²SCAN relaxation in our DFT code, 128 runs (163 atoms): 160 to 1,145 s each on 16 vCPUs (AMD EPYC, Intel Xeon).", "HSE06 single point in our DFT code, 4 runs (163 atoms): 549 to 961 s each on 16 vCPUs (AMD EPYC, Intel Xeon)."]}